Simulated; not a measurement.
{"formula": "Sr5PtIn2", "space_group": "Pbam", "property": "magnetic ground state among collinear orders", "method": {"name": "r²SCAN", "program": "dft", "known_error": "On metals with no moment on V to Ni or in an f shell in our tests, it told rightly whether a magnet has a net moment or is an antiferromagnet in 4 of 7, gave moments to 7 of 18 that have no magnetic order, and made weak magnets' moments several times too large. Its competing phases and elements may have used any of our builds. Put on one zero, their energies agreed within 0.13 meV per atom in nine of ten, but about one magnetic run in fifty ended in another state."}, "notes": ["The moments are spins alone, and a site's is that within a sphere whose radius is about 0.4 of its atom's shortest bond.", "A label such as Sr1 counts that element's sites, in the structure's order.", "The values with spin–orbit coupling rest on a further run, with no atom moved and the spins started along c. All the others leave it out."], "caution": "Some of these results are doubtful; see the notes after them.", "structure": {"cell": {"a": 9.545, "b": 14.114, "c": 4.482}, "sites": [["Sr", "2a", 0, 0, 0], ["Sr", "4g", 0.1593, 0.3132, 0], ["Sr", "4h", 0.173, 0.583, 0.5], ["Pt", "2c", 0, 0.5, 0], ["In", "4h", 0.0468, 0.8223, 0.5]], "relaxed_in": "r²SCAN", "starting_structure": "a calculated one from the Alexandria database"}, "values": {"magnetic_order": "ferromagnetic", "kind_of_order_is_decided_in_this_method": false, "net_moment_μB_per_formula_unit": 0.63, "magnetisation_T": 0.024, "site_moments_μB": {"Sr1": 0.04, "In": 0.11}, "spin_polarisation_at_fermi_level_percent": -9, "with_spin_orbit": {"net_spin_moment_μB_per_formula_unit": 0.73}, "without_it_on_the_same_k_points": {"net_spin_moment_μB_per_formula_unit": 0.74}, "list_of_orders": [{"order": "parallel spins", "energy_meV_per_magnetic_atom": 0}, {"order": "spins opposed in all of the In–In pairs at 4.53 Å", "energy_meV_per_magnetic_atom": 2.5}, {"order": "no moments", "energy_meV_per_magnetic_atom": 7.5}]}, "ground_state": {"method": "r²SCAN", "program": "dft", "energy_above_hull_meV_per_atom": 56}, "notes_on_the_results": {"notes": ["By their coarse meshes of k-points, the list's energies can be several meV off.", "The polarisation is averaged over about 0.1 eV, and is negative since it favours the minority spin.", "The magnetic order is undecided, since the lowest states are too close to rank with confidence. One of them has opposed spins and no net moment, and the values are for another. DFT often gives a metal weak moments that the real one lacks, so this one's may not be real.", "This is the lowest state found from 14 collinear starts. The list's distances and energies, per In, are from rougher runs with fewer k-points, on the structure relaxed from parallel spins. With the two compared states relaxed and with the full k-points, the best other state lies 1.1 meV per In higher."]}}